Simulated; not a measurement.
{"formula": "K2Pd3S4", "space_group": "Fddd", "property": "dielectric response", "method": {"name": "r²SCAN perturbation theory, at 0 K", "program": "dft", "known_error": "In our tests against measurements, in r²SCAN, electronic permittivities over 5, in transition metals' compounds, were typically 16% too high (12 crystals), and static ones under 20 in those compounds were 13% off (10, mostly measured at room temperature)."}, "notes": ["In our tests on crystals that have gaps under 1.5 eV and no Pb or Bi, the electronic permittivity was up to 40% off.", "The indices and the reflectance, at normal incidence, hold well below the gap and above the vibrations, and the polarisability is by Clausius and Mossotti's relation. A single permittivity is a mean over directions, and the single index and the reflectance follow from the mean electronic permittivity. The principal indices are listed lowest first, and the birefringence is their spread.", "Tensors have x along a and y in the plane of a and b, and a Born tensor is that of the atom at its site's listed position, with a row for each direction of the field. An element's sites are numbered in the structure's order.", "The listed frequencies are harmonic, at Γ and transverse, with each degenerate set given once. Stability away from Γ wasn't calculated.", "The remaining notes are on the crystal's structure and ground state.", "The gap in r²SCAN is typically 20 to 30% too narrow, by our tests."], "caution": "Some of these results are doubtful; see the notes after them.", "values": {"static_permittivity": 11.1, "electronic_permittivity": 6.28, "ionic_permittivity": 4.82, "refractive_index": 2.51, "principal_refractive_indices": [2.193, 2.645, 2.651], "birefringence": 0.458, "reflectance_below_the_gap": 0.184, "electronic_polarisability_Å3_per_formula_unit": 32.2, "static_permittivity_tensor": [[12.2, 0, 0], [0, 12.6, 0], [0, 0, 8.47]], "electronic_permittivity_tensor": [[7.03, 0, 0], [0, 6.99, 0], [0, 0, 4.81]], "born_charges_e": [{"site": "K", "mean": 1.4, "tensor": [[1.47, -0.07, 0], [-0.08, 1.38, 0], [0, 0, 1.34]]}, {"site": "Pd1", "mean": 0.51, "tensor": [[-0.46, 0, 0], [0, 1.32, 0], [0, 0, 0.65]]}, {"site": "Pd2", "mean": 0.51, "tensor": [[0.89, -0.72, 0], [-0.72, 0.03, 0], [0, 0, 0.61]]}, {"site": "S", "mean": -1.08, "tensor": [[-1.06, 0.02, -0.09], [0.01, -1.04, 0.07], [-0.16, 0.02, -1.14]]}], "infrared_active_frequencies_cm-1": [64, 69, 72, 78, 85, 87, 128, 147, 147, 194, 235, 237, 250, 276, 284, 287, 294, 295, 315], "permittivity_that_each_adds": [0.01, 0.55, 1.18, 1.58, 0.01, 1.06, 0.0, 0.0, 0.0, 0.0, 0.0, 0.0, 0.0, 0.03, 0.02, 0.12, 0.13, 0.12, 0.0], "other_optical_frequencies_cm-1": [26, 27, 45, 63, 65, 85, 95, 95, 96, 112, 117, 127, 128, 129, 147, 148, 196, 236, 238, 249, 252, 254, 276, 276, 279, 285, 295, 299, 303, 320, 356, 359], "highest_polar_longitudinal_frequency_cm-1": 315}, "structure": {"origin_choice": 2, "cell": {"a": 6.12, "b": 10.704, "c": 25.839}, "sites": [["K", "16g", 0.125, 0.125, 0.5467], ["Pd", "8a", 0.125, 0.125, 0.125], ["Pd", "16g", 0.125, 0.125, 0.3742], ["S", "32h", 0.1192, 0.2912, 0.0651]], "relaxed_in": "r²SCAN", "starting_structure": "a calculated one from the Materials Project"}, "ground_state": {"method": "r²SCAN", "program": "dft", "energy_above_hull_meV_per_atom": 0, "magnetic_order": "none"}, "notes_on_the_results": {"notes": ["The k-mesh may be coarse for the vibrations. It wasn't refined further, since a small error in their forces would change the static permittivity by under 4%.", "The least direct gap is only 1.47 eV in r²SCAN, whose gaps are usually too narrow, so the electronic permittivity and the figures that grow with it may be too large. In our tests r²SCAN's ε∞ was 7% above measurement in GaAs, but 29% in Cu₂O, whose band edge has d states.", "Of the 4.82 that the ions add to the mean permittivity, 1.58 comes from the vibration at 78 cm⁻¹ (kinetic energy 84% K and 11% Pd), 1.18 from that at 72 cm⁻¹ (90% K) and 1.06 from that at 87 cm⁻¹ (84% K and 11% Pd). The lowest vibration that adds 0.1 or more is at 69 cm⁻¹ (95% K), and adds 0.55. The polar vibrations' mean frequency, weighted by what each adds and taken over inverse squares, is 80 cm⁻¹.", "The lowest optical vibration's kinetic energy is 69% Pd and 27% S, and the highest one's 100% S.", "The structure's symmetry forbids piezoelectricity."]}, "run_times": {"this_property": ["r²SCAN DFPT Γ-point phonons, permittivity and Born charges with their ground state (18 atoms, 75 k-points, further k-points of its own for the field's response): 74 s on 16 vCPUs (AMD EPYC)."]}}